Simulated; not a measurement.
{"formula": "MgTiO3", "space_group": "R3c", "property": "point defect", "of": {"defect": "Mg on Ti's site"}, "method": {"name": "HSE06 supercell at one k-point, with the atoms held where r²SCAN left them after a search in PBEsol, and corrected for its size", "program": "VASP 6.6.1, with our DFT code for the band gap and the permittivities, and pydefect 0.10.1 for the correction", "known_error": "This sort of defect wasn't checked systematically, but donors' levels deeper than 0.1 eV were 0.3 eV from measured ones on average, and anion vacancies' 0.5 eV; it binds localised holes less deeply than our study in r²SCAN, by up to 2 eV in the widest gaps."}, "notes": ["Charges from +2 to −2 were calculated, in a supercell of 80 atoms whose images lie 10.1 Å apart. There, at one mean-value k-point, away from Γ, VASP relaxed 18 defect structures with PBEsol, and then, with r²SCAN, the best at each charge that the defect held. A relaxation stops, often at its first step in the second functional, once it is predicted to gain under 4 meV more in the first or 8 meV in the second, and that gain is counted. One that runs out of steps may have up to 50 meV left. The size correction (after Kumagai and Oba) uses a static permittivity of 17 to 24 by axis.", "Only the nearest neighbours are listed, so longer bonds may be left out.", "In such a compound of Ti, HSE06's gap may be too wide as well as too narrow, and the levels' depths err with it.", "The remaining notes are on the crystal's structure and ground state.", "In a wide-gap oxide of Ti, V, Nb, Ta, Mo or W, the gap in r²SCAN is typically 0 to 15% below the measured edge of absorption, by our tests."], "caution": "Some of these results are doubtful; see the notes after them.", "values": {"host_band_gap_eV": 5.11, "stable_charges": null, "transition_levels": [{"charges": "+1/-1", "above_valence_band_eV": null, "below_conduction_band_eV": null}, {"charges": "-1/-2", "above_valence_band_eV": 1.2, "below_conduction_band_eV": 3.91}]}, "structure": {"cell": {"a": 5.069, "c": 13.74}, "sites": [["Mg", "6a", 0, 0, 0], ["Ti", "6a", 0, 0, 0.2141], ["O", "18b", 0.0426, 0.3465, 0.2735]], "relaxed_in": "r²SCAN", "starting_structure": "a calculated one from the Materials Cloud three-dimensional crystals database, as copied in the data set Massive Atomic Diversity"}, "ground_state": {"method": "r²SCAN", "program": "our DFT code", "energy_above_hull_meV_per_atom": 21, "magnetic_order": "none"}, "notes_on_the_results": {"notes": ["VASP then ran HSE06 on five of the defect's structures and on the perfect cell, with the atoms held. Those are the states that were stable in r²SCAN or might become so, and the hybrid hasn't tested any other charge. The valence-band top is the perfect cell's highest level, moved by r²SCAN's step from its k-point to the true top, and the gap of 5.1 eV is HSE06's by our DFT code.", "The study in r²SCAN has these doubts. The closed shell at a charge of 0 came out unstable beside a stable open one, from whose structure it wasn't started. So a lower form or spin of it may have been missed, and its energy and levels aren't settled. By this method a hole also traps itself in the perfect crystal, by 0.64 eV, so no more than the rest of its depth binds it to the defect. The hybrid ran only on its structures, so a level beside a charge of 0 isn't settled here either.", "As the Fermi level rises through the gap, the defect's charge seems to go from +1 to −1, then −2. (+1/−1) isn't settled, and came out 1.13 eV above the valence-band top and 3.98 eV below the conduction-band bottom. It takes more than one electron at once (negative U), and there the charge 0 lies 0.19 eV higher. (−1/−2) lies 1.20 eV above the valence-band top and 3.91 eV below the conduction-band bottom.", "Counting from the valence-band top, the study from r²SCAN's energies, in the same gap, has (+1/−1) unsettled at 0.82 eV; (−1/−2) at 1.48 eV. That study's energy at a charge of −1 isn't plain r²SCAN's, whose self-interaction tends to spread a carrier. The trapped hole's energy is taken from its orbital, as calculated in the same structure without that carrier. Not all of that study's levels are settled.", "At a charge of −2, it has 6 O at 2.00 to 2.19 Å, where Ti had 6 O at 1.85 to 2.14 Å. At a charge of −1, with one unpaired electron and 76% of the atoms' spin on one O, it has 6 O at 2.00 to 2.15 Å, where Ti had 6 O at 1.85 to 2.14 Å. At a charge of +1, with one unpaired electron and 85% of the atoms' spin on two O, it has 6 O at 1.90 to 2.18 Å, where Ti had 6 O at 1.85 to 2.14 Å, and lies 0.5 Å off the site, and one O atom has moved 1.1 Å off its site.", "At a charge of +1, HSE06 leaves a force of 1.4 eV/Å, net of any in the perfect cell, on an atom, so that state might gain up to some tenths of an eV by relaxing. With self-interaction taken out, the study in r²SCAN traps a hole 1.48 eV from the valence-band top, at a charge of −1. Methods can differ by half an eV or more on such a carrier, even on one structure.", "The remaining notes are on the crystal's structure and ground state.", "The crystal lies 21 meV per atom above another structure of this formula, a measured one (COD 9003758) in space group R-3."]}, "run_times": {"this_property": ["Our DFT code, r²SCAN single point (10 atoms, 108 k-points): 6 s on 4 vCPUs (AMD EPYC).", "Our DFT code, HSE06 single point with band energies (10 atoms, 4×4×4 k-mesh, bands at 4 k-points): 18 s on 16 vCPUs (AMD EPYC).", "Our DFT code, r²SCAN single point with band energies (10 atoms, 6×6×6 k-mesh, bands at 4 k-points): 10 s on 4 vCPUs (AMD EPYC).", "Our DFT code, r²SCAN DFPT Γ-point phonons, permittivity and Born charges with their ground state (10 atoms, 108 k-points, further k-points of its own for the field's response): 14 s on 16 vCPUs (AMD EPYC).", "pydefect, finite-size charge corrections, 26 runs: 2 to 4 s each on 4 vCPUs (AMD EPYC), summing to 80 s.", "Its runs, timed or not, include those on the perfect crystal, and the semilocal search for the defect's structures."]}}